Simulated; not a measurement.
{"formula": "Sc2Co17C2", "space_group": "C2/m", "property": "orbital make-up of the electronic states", "method": {"name": "r²SCAN, with Löwdin's projections of the states", "program": "our DFT code", "known_error": "In our tests on 61 crystals, our DFT code and VASP agreed within 0.05 eV on a centre and 1 point on a share nine times in ten, but another choice of orbitals often changes a share by 10 to 60% of itself, and typically moves a centre by 0.1 eV, or by 0.3 for an early metal's d and 0.7 for a metal's p."}, "notes": ["Our DFT code projects the states on free atoms' orbitals, made orthogonal by Löwdin's method, and our own script averages over energy, so counts and shares are approximate.", "A shell's centre is the mean energy of the middle 80% of its filled states, over all its element's atoms, and its marks are the means around their 10% and 90% points. Its count includes its share of the bonds, so a formally empty shell has one too.", "Energies are from the Fermi level, and states are counted down to −12 eV, or −17 for Sc 3d and C 2p. A shell may have gaps between its marks, so its centre is a mean and needn't be a level. Weight in a distant band can pull a mark far out, and the centre too.", "Densities of states are of both spins, and are converged to about 5%, except beside narrow peaks and in dips. Those at the Fermi level are averaged over about 0.1 eV, so beside a steep edge they take in its tail.", "The rest of the states lies in shells that aren't named, such as most elements' outer s, or in no orbital, as between the atoms. Most metals' empty p shells aren't projected on, so their neighbours' counts and shares take in part of that weight.", "The d shell of Sc is wide enough to take in part of the neighbours' states, so its weight in the filled states and at the Fermi level can be too high.", "The remaining notes are on the crystal's structure and ground state.", "r²SCAN puts the magnetic metals Cr, Fe and Co too low in energy beside many of their compounds, so one that has been made can seem unstable, most of all where that element is among its competing phases.", "r²SCAN can give a metal moments that are too large, or that the real one lacks, and can choose the wrong order."], "values": {"filled_shells": {"Sc 3d": {"electrons_per_atom": 1.9, "centre_eV": -2.57, "lower_mark_eV": -6.6, "upper_mark_eV": -0.4}, "Co 3d": {"electrons_per_atom": 7.7, "centre_eV": -2.95, "lower_mark_eV": -5.0, "upper_mark_eV": -1.0}, "C 2p": {"electrons_per_atom": 3.5, "centre_eV": -5.04, "lower_mark_eV": -6.9, "upper_mark_eV": -1.3}}, "states_at_the_fermi_level_per_eV_per_atom": 0.86, "mean_states_per_eV_per_atom_in_ranges_from_the_fermi_level": {"−1.5 to 0 eV": 0.78, "−0.3 to 0 eV": 0.74, "0 to 0.3 eV": 0.92, "0 to 1.5 eV": 1.06}, "shares_at_the_fermi_level_percent": {"Co 3d": 81, "Sc 3d": 6, "C 2p": 3, "the rest": 10}, "states_at_the_fermi_level_per_eV_per_atom_of_its_element": {"Sc 3d": 0.55, "Co 3d": 0.86, "C 2p": 0.26}}, "structure": {"cell": {"a": 9.409, "b": 8.156, "c": 6.384, "beta": 99.78}, "sites": [["Sc", "4i", 0.3407, 0, 0.1518], ["Co", "2a", 0, 0, 0], ["Co", "4f", 0.25, 0.25, 0.5], ["Co", "4h", 0, 0.3108, 0.5], ["Co", "4i", 0.0975, 0, 0.4064], ["Co", "4i", 0.3447, 0, 0.6452], ["Co", "8j", 0.0999, 0.2501, 0.1554], ["Co", "8j", 0.1349, 0.1451, 0.7739], ["C", "4e", 0.25, 0.25, 0]], "relaxed_in": "r²SCAN", "starting_structure": "a guess, made by putting other elements into a known structure and scaling its cell"}, "ground_state": {"method": "r²SCAN", "program": "our DFT code", "energy_above_hull_meV_per_atom": 106, "magnetic_order": "ferromagnetic"}, "notes_on_the_results": {"notes": ["Within 1.5 eV of the Fermi level the density of states, per eV and atom and averaged over about 0.1 eV, is highest (1.46) at +0.80 eV. Within 1.5 eV of the Fermi level it is lowest (0.62) at −1.00 eV."]}, "run_times": {"this_property": ["Our DFT code, r²SCAN single point with density of states (21 atoms, 6×6×6 k-mesh, 11×11×11 k-mesh for the density of states, spin-polarised): 7.4 min on 16 vCPUs (Intel Xeon)."]}}